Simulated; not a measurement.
{"formula": "La2NiRh4Sb3", "space_group": "P-4m2", "property": "Mössbauer parameters", "of": {"nucleus": "121Sb"}, "method": {"name": "r²SCAN", "program": "dft", "known_error": "In our tests its isomer shifts missed 16 measured ones by 0.5 mm/s on average, and its quadrupole couplings missed 83 measured ones of various elements, three of them Sb's, by 10% in the median."}, "notes": ["The parameters are for atoms at rest. Velocities are for the γ ray of 37.13 keV. The coupling is eQVzz, for the ground level's tabulated quadrupole moment Q of −543 mb (Stone, IAEA, INDC(NDS)-0833, 2021). A site's number counts its element's sites in the structure's order.", "The hyperfine field rests on the calculated magnetic order, leaves out its orbital and dipolar parts, and isn't given as a value. At Sb in Pd₂MnSb it was 15% too large (Phys. Rev. C 13, OSTI 7362589).", "The isomer shift is against InSb, from the density at the nucleus by a straight line that is fitted to the measured shifts of 16 sites. In our tests that line put InSb itself at +0.47 mm/s, and not at zero. How well it ranks similar crystals hasn't been tested.", "Spin–orbit coupling is left out, which can move the gradients at and beside Sb. In our tests it moved some heavy elements' by next to nothing, and Bi's in Bi₂Se₃ by over half.", "The gradients are those of the magnetic state, whose order, uneven filling of the orbitals or slight distortion can give a site a gradient or an asymmetry that the structure's symmetry forbids.", "The remaining notes are on the crystal's structure and ground state.", "r²SCAN can give a metal moments that are too large, or that the real one lacks, and can choose the wrong order."], "caution": "The crystal's structure or ground state is in some doubt; see the notes after the results.", "values": {"sites": {"Sb1": {"isomer_shift_mm_per_s": 2.05, "quadrupole_coupling_mm_per_s": 0.95, "Vzz_1e21_V_per_m2": -2.16, "asymmetry": 0, "Vzz_axis": "along c", "contact_hyperfine_field_T": null}, "Sb2": {"isomer_shift_mm_per_s": 2.1, "quadrupole_coupling_mm_per_s": 2.71, "Vzz_1e21_V_per_m2": -6.19, "asymmetry": 0.38, "Vzz_axis": "along c (towards a neighbouring Rh)", "contact_hyperfine_field_T": null}}, "mean_isomer_shift_mm_per_s": 2.08}, "structure": {"cell": {"a": 4.398, "c": 10.65}, "sites": [["La", "2g", 0, 0.5, 0.2376], ["Ni", "1a", 0, 0, 0], ["Rh", "1c", 0.5, 0.5, 0.5], ["Rh", "1d", 0, 0, 0.5], ["Rh", "2g", 0, 0.5, 0.8775], ["Sb", "1b", 0.5, 0.5, 0], ["Sb", "2g", 0, 0.5, 0.6364]], "relaxed_in": "r²SCAN", "starting_structure": "a calculated one from the Alexandria database"}, "ground_state": {"method": "r²SCAN", "program": "dft", "energy_above_hull_meV_per_atom": 12, "magnetic_order": "ferromagnetic", "kind_of_order_is_decided_in_this_method": false}, "notes_on_the_results": {"notes": ["At Sb1 the calculation gives a contact hyperfine field of +2.4 T, counted as positive along the crystal's net spin moment.", "At Sb2 the calculation gives a contact hyperfine field of −0.8 T, counted as positive along the crystal's net spin moment.", "By Löwdin's projections, Sb1's valence shell holds 1.48 s and 3.56 p electrons, of which the p orbital along the axis of Vzz holds 1.17 electrons, and the two across it 1.20 each on average; Sb2's valence shell holds 1.49 s and 3.43 p electrons, of which the p orbital along the axis of Vzz holds 1.15 electrons, and the two across it 1.14 each on average. These counts move charge from anions to cations, so they compare only between sites with like neighbours, and to about 0.03 electron. In our tests an imbalance of under 0.2 electron followed the gradient poorly. In a few test crystals an s electron was worth about −19 mm/s of shift, and a p electron +1.", "The remaining notes are on the crystal's structure and ground state.", "The magnetic order is undecided, since the lowest states are too close to rank with confidence."]}, "run_times": {"this_property": ["r²SCAN single point with electric field gradients, 2 runs (10 atoms, spin-polarised): 68 s (968 k-points) and 2.5 min (1,960 k-points) on 16 vCPUs (AMD EPYC).", "r²SCAN single point (10 atoms, 512 k-points, spin-polarised): 72 s on 16 vCPUs (AMD EPYC).", "Together these used 77 vCPU-minutes."]}}